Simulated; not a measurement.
{"formula": "La12Y6Sc", "space_group": "R-3", "property": "Bader charges", "method": {"name": "r²SCAN, with Bader's analysis of the density", "program": "our DFT code", "known_error": "In our tests on over 100 crystals, our DFT code's and VASP's mean charges of an element differed by 0.01 e in the median, and by about 0.3 e at most, in perchlorates, where our DFT code's match a calculation with all the electrons."}, "notes": ["A Bader charge is not an oxidation state: in a salt it's usually smaller, and in an alloy it also counts how the atoms share the space.", "Our own script averages the atoms' charges, and gives any maximum of the density on a bond between two like atoms of a non-metal or metalloid to those atoms.", "Electrons between the atoms, as in an electride, count as an atom's unless the density has a maximum there.", "The remaining notes are on the crystal's structure and ground state.", "r²SCAN can give a metal moments that are too large, or that the real one lacks, and can choose the wrong order."], "caution": "The crystal's structure or ground state is in some doubt; see the notes after the results.", "structure": {"cell": {"a": 16.069, "c": 9.088}, "sites": [["La", "18f", 0.0349, 0.2826, 0.3384], ["La", "18f", 0.0723, 0.5648, 0.6632], ["Y", "18f", 0.0171, 0.1355, 0.6686], ["Sc", "3a", 0, 0, 0]], "relaxed_in": "r²SCAN", "starting_structure": "a calculated one from the Alexandria database"}, "values": {"mean_charges_e": {"La": -0.06, "Y": 0.16, "Sc": -0.22}, "mean_basin_volumes_Å3": {"La": 37.3, "Y": 32.7, "Sc": 32.3}, "electrons_outside_the_atoms_per_formula_unit": 0.06}, "ground_state": {"method": "r²SCAN", "program": "our DFT code", "energy_above_hull_meV_per_atom": 41, "magnetic_order": "ferromagnetic", "kind_of_order_is_decided_in_this_method": false}, "notes_on_the_results": {"notes": ["The density has maxima away from the nuclei, whose 0.06 electrons per formula unit belong to no atom.", "The remaining notes are on the crystal's structure and ground state.", "The magnetic order is undecided, since a rougher run with opposed spins, which are slight within the atomic spheres, ended near or below parallel spins and wasn't followed up."]}, "run_times": {"this_property": ["Our DFT code, r²SCAN single point with Bader charges (19 atoms, 6×6×6 k-mesh, spin-polarised): 46 min on 16 vCPUs (Intel Xeon)."]}}